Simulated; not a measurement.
{"formula": "CaH2P2O7", "space_group": "C2/c", "property": "elastic stiffness", "method": {"name": "r²SCAN, from the stresses under strains of about 1% with the atoms relaxed, at 0 K", "program": "dft", "known_error": "In our tests of r²SCAN on semiconductors and insulators without moments, the bulk modulus was typically 6% from the measured one (167 crystals), and the shear modulus 4%, mostly too high (57)."}, "notes": ["The constants are the independent ones, in Voigt's notation, with x along a and y in the plane of a and b.", "The first three moduli are a polycrystal's, as Hill's means of Reuss's and Voigt's bounds, and they give the sound speeds and the Debye temperature. The hydrostatic bulk modulus is a single crystal's, in the limit of zero pressure. The minimum conductivity is Cahill's estimate of what vibrations alone would carry in the same solid fully disordered, at high temperature, and isn't the crystal's.", "An elastically stable crystal can still have unstable vibrations.", "The remaining notes are on the crystal's structure and ground state.", "The gap in r²SCAN is typically 20 to 30% too narrow, by our tests."], "caution": "Some of these results are doubtful; see the notes after them.", "structure": {"cell": {"a": 7.355, "b": 8.094, "c": 9.81, "beta": 100.97}, "sites": [["Ca", "4a", 0, 0, 0], ["H", "8f", 0.2138, 0.293, 0.1509], ["P", "8f", 0.1643, 0.3849, 0.6907], ["O", "4e", 0, 0.5252, 0.25], ["O", "8f", 0.0918, 0.24, 0.6049], ["O", "8f", 0.1949, 0.1728, 0.174], ["O", "8f", 0.2433, 0.0206, 0.8755]], "relaxed_in": "r²SCAN", "starting_structure": "a calculated one from the Materials Project"}, "values": {"bulk_modulus_GPa": 50.7, "shear_modulus_GPa": 27.6, "young_modulus_GPa": 70.0, "poisson_ratio": 0.27, "elastically_stable": true, "elastic_constants_GPa": {"C11": 114, "C12": 30.8, "C13": 44.3, "C22": 93.6, "C23": 35.8, "C33": 56.3, "C44": 41.5, "C55": 42.1, "C66": 27.3, "C15": -37.0, "C25": 4.1, "C35": -7.0, "C46": 10.5}, "density_g_per_cm3": 2.5, "hydrostatic_bulk_modulus_GPa": 47.4, "bulk_modulus_bounds_GPa": [47.4, 53.9], "shear_modulus_bounds_GPa": [22.8, 32.3], "universal_anisotropy_index": 2.2, "bulk_over_shear_modulus": 1.84, "young_moduli_along_x_y_z_GPa": [53.4, 67.5, 31.9], "linear_compressibilities_along_x_y_z_per_TPa": [4.93, 4.24, 11.9], "longitudinal_sound_speed_km_per_s": 5.91, "transverse_sound_speed_km_per_s": 3.32, "mean_sound_speed_km_per_s": 3.69, "debye_temperature_K": 481, "minimum_lattice_thermal_conductivity_W_per_m_K": 1.3}, "ground_state": {"method": "r²SCAN", "program": "dft", "energy_above_hull_meV_per_atom": 0, "magnetic_order": "none"}, "notes_on_the_results": {"notes": ["The crystal is so anisotropic that its polycrystal's shear modulus, and what follows from that, is only a rough guide."]}, "run_times": {"this_property": ["r²SCAN relaxation in a fixed cell for the elastic constants, 5 runs (24 atoms, 72 k-points): from 3 s (6 steps) to 4 s (8 steps) on one H100 GPU, summing to 18 s.", "r²SCAN relaxation in a fixed cell for the elastic constants, 2 runs (24 atoms, 72 k-points): 10 s (6 steps) and 17 s (7 steps) on 16 vCPUs (AMD EPYC).", "r²SCAN relaxation in a fixed cell for the elastic constants, 2 runs (24 atoms, 72 k-points): 23 s (4 steps) and 2.1 min (8 steps) on 4 vCPUs.", "Together these used 17 vCPU-minutes and 18 s of an H100."]}}